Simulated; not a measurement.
{"material": "an amorphous solid of 5.0% Ga, 25.0% Ge, 70.0% Se by atoms", "nominal_atomic_percent": {"Ga": 5.0, "Ge": 25.0, "Se": 70.0}, "how_its_cells_were_made": "A learned potential (a NEP) cooled 6 melts of about 100 atoms (starting temperature 1200 K) at 0.7 K/ps, under 0.3 GPa, and another, PET-MAD, annealed them. VASP, in r²SCAN+rVV10 without spin, then relaxed each glass's atoms and volume at 0 K. The melts were cooled under a load, which was chosen to bring six trial glasses near their measured densities. So fast a quench leaves more disorder than a real glass has, and the composition may really crystallise or unmix.", "cell": "Number 3 of 6. One cell's values scatter about the glass's.", "atoms_in_the_cell": {"Ga": 4, "Ge": 25, "Se": 69}, "structure": {"method": "A learned potential's quench, last relaxed in r²SCAN+rVV10 by our DFT code.", "cubic_cell_side_angstrom": 14.364, "positions_angstrom": {"Ga": [[1.99, 2.13, 13.85], [9.71, 5.82, 4.05], [3.35, 11.01, 13.45], [4.63, 1.91, 1.93]], "Ge": [[4.96, 4.05, 13.25], [9.05, 8.31, 11.51], [5.5, 14.35, 8.33], [13.07, 13.66, 3.7], [10.21, 3.97, 8.42], [13.05, 4.35, 14.32], [1.69, 8.59, 7.44], [7.3, 10.93, 13.07], [10.26, 12.05, 5.38], [7.07, 13.57, 5.64], [4.21, 9.43, 2.15], [2.16, 5.12, 6.56], [7.39, 11.17, 3.19], [13.55, 13.72, 0.19], [12.84, 4.04, 10.86], [1.54, 10.15, 10.55], [7.39, 3.57, 3.17], [7.07, 2.75, 10.53], [1.84, 7.64, 4.1], [1.64, 13.66, 11.18], [8.87, 7.18, 6.79], [13.59, 2.93, 7.51], [6.71, 6.13, 11.09], [10.2, 11.53, 10.74], [4.54, 2.67, 5.34]], "Se": [[0.25, 0.66, 12.7], [8.32, 5.04, 7.59], [0.53, 1.66, 5.97], [0.23, 8.59, 9.3], [5.31, 9.73, 12.78], [9.22, 2.18, 9.7], [3.66, 12.91, 12.02], [3.36, 6.89, 7.53], [11.82, 6.39, 4.97], [7.55, 5.07, 1.29], [5.73, 4.52, 9.65], [6.59, 9.3, 1.98], [12.85, 11.66, 13.57], [7.14, 3.05, 12.87], [3.26, 1.47, 3.88], [2.99, 10.55, 7.39], [4.7, 4.27, 1.23], [10.85, 9.26, 10.31], [11.66, 5.53, 9.44], [9.32, 14.21, 5.25], [0.06, 5.15, 7.66], [3.5, 0.56, 0.4], [8.93, 12.23, 1.7], [11.49, 0.44, 0.82], [5.69, 12.68, 3.91], [13.79, 13.93, 5.96], [1.1, 8.07, 1.9], [10.99, 12.97, 8.99], [11.81, 11.65, 3.63], [11.96, 1.25, 2.95], [3.73, 10.17, 9.58], [6.91, 1.39, 2.51], [2.11, 0.9, 9.43], [1.6, 9.5, 12.79], [9.4, 3.47, 4.3], [11.7, 3.18, 12.73], [3.86, 8.86, 4.43], [7.27, 12.83, 0.17], [6.77, 12.43, 7.7], [5.74, 4.55, 4.65], [9.86, 5.96, 1.56], [13.44, 6.46, 13.29], [3.2, 7.62, 0.97], [3.41, 11.52, 1.45], [6.9, 8.48, 10.18], [8.98, 5.95, 11.77], [3.1, 3.27, 12.05], [11.37, 2.73, 6.75], [3.4, 3.25, 7.33], [1.99, 5.26, 4.21], [10.75, 12.5, 12.86], [11.6, 11.48, 7.3], [11.12, 7.88, 6.68], [5.16, 6.41, 12.82], [13.54, 2.07, 9.75], [3.23, 13.79, 8.01], [0.51, 3.3, 1.01], [8.84, 9.22, 13.67], [0.22, 8.5, 5.61], [7.86, 7.17, 4.67], [7.85, 11.8, 10.89], [11.65, 4.4, 1.89], [6.4, 1.41, 6.52], [8.64, 10.35, 5.08], [0.27, 12.1, 10.07], [0.3, 5.37, 11.62], [7.58, 8.89, 7.93], [5.77, 0.78, 10.52], [0.48, 13.33, 2.12]]}}, "density": {"method": "The volume that VASP's r²SCAN+rVV10 gave after the learned potential's quench.", "known_error": "It was about 4% under the measured density in 32 chalcogenide glasses and films.", "g_per_cm3": 4.23}, "thermal_conductivity": {"method": "Calculated by the harmonic theory of Allen and Feldman, in r²SCAN+rVV10 without spin, by our plane-wave PAW DFT code. That relaxed the cell's atoms again at its volume, to 0.003 eV/Å, and found its force constants by perturbation theory, at 420 eV and Γ. They were interpolated to 4×4×4 wavevectors, with the long-ranged forces of the Born charges. A mode's diffusivity sums its couplings to the others by the heat flux, and we gave that sum's delta function a Gaussian's standard deviation of 0.41 meV, which is four spacings of the lower half of the modes. The modes have Bose–Einstein statistics, and the structure is frozen at every temperature. Anharmonicity, the long free paths of sound waves, any electrons' heat and a film's interfaces are left out.", "known_error": "It usually reads low, and it failed its check on changes. For about 35 chalcogenide glasses and films at room temperature, it gave a median of about 0.75 of the measured value, and 0.6 to 1.15 for eight in ten. Most bulk selenides read about 0.7, as did Ge₂Sb₂Te₅, the best-measured film, while one laboratory's films and two Te-rich glasses mostly read high. It followed the changes among bulk Ge–Ga–Se glasses, but among like tellurides it did worse than assuming none. Other temperatures are unchecked, and many such glasses soften or crystallise below 600 K.", "at_300_k_w_per_m_k": 0.158, "along_x_y_and_z_at_300_k_w_per_m_k": [0.143, 0.133, 0.198], "by_temperature_w_per_m_k": {"100 K": 0.138, "150 K": 0.148, "200 K": 0.154, "250 K": 0.156, "300 K": 0.158, "400 K": 0.159, "500 K": 0.16, "600 K": 0.161}}, "dielectric_response": {"method": "Perturbation theory in r²SCAN+rVV10 by our DFT code, on one shifted k-point, with the ions' part from the harmonic modes at Γ. One soft mode can dominate that part in a cell.", "known_error": "These weren't checked against measurements, and defect levels in a quenched cell's gap can inflate them. In 99 chalcogenide cells the electronic constant was a median 6% above that of a method in VASP, and the static one 9%.", "electronic_dielectric_constant": 6.42, "static_dielectric_constant": 9.13, "mean_born_charges_e": {"Ga": 2.45, "Ge": 2.47, "Se": -1.04}}, "run_times": ["r²SCAN+rVV10 relaxation, perturbation theory with a field and Allen–Feldman sums in our DFT code (98 atoms): 2,990 s on 16 vCPUs (AMD EPYC)."]}